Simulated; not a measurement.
{"formula": "Ca3Ge3Si", "space_group": "C2/m", "property": "plasma frequency and Fermi velocity", "method": {"name": "r²SCAN", "program": "The DFT code and BoltzTraP2 26.3.1", "known_error": "In our tests on 28 metals, its plasma frequencies missed the measured ones by 13% in the median and were mostly too high, most of all in the magnets Fe and FeSn, at 1.7 and 2.6 times the measured."}, "notes": ["BoltzTraP2 interpolated the bands from 1403 irreducible k-points. The sums over the Fermi surface are at 300 K, without spin–orbit coupling. The plasma frequency is Drude's, unscreened. All electrons are taken to have one mean free path λ, which isn't calculated. Correlations that make electrons heavier are left out."], "structure": {"cell": {"a": 10.946, "b": 4.539, "c": 13.704, "beta": 108.89}, "sites": [["Ca", "4i", 0.0145, 0, 0.3802], ["Ca", "4i", 0.1052, 0, 0.9219], ["Ca", "4i", 0.2323, 0, 0.2284], ["Ge", "4i", 0.3261, 0, 0.4571], ["Ge", "4i", 0.3939, 0, 0.9242], ["Ge", "4i", 0.4821, 0, 0.7704], ["Si", "4i", 0.2712, 0, 0.6204]], "relaxed_in": "r²SCAN", "starting_structure": "a calculated one from the Alexandria database"}, "values": {"plasma_frequency_eV": 2.29, "rms_fermi_velocity_1e5_m_per_s": 3.44, "resistivity_times_mean_free_path_1e-16_ohm_m2": 36.5, "lowest_plasma_frequency_eV": 1.63, "highest_plasma_frequency_eV": 2.99, "resistivity_times_mean_free_path_along_best_axis_1e-16_ohm_m2": 22.9, "resistivity_times_mean_free_path_along_worst_axis_1e-16_ohm_m2": 57.6}, "ground_state": {"method": "r²SCAN", "program": "dft", "energy_above_hull_meV_per_atom": 86, "magnetic_order": "none"}, "notes_on_the_results": {"notes": ["The plasma frequency is 2.99 eV along b, 2.04 at 16° from c and 1.63 at 16° from the normal to the bc plane, with a root mean square of 2.29. On their own k-mesh, these sums have 0.39 states per eV and atom at the Fermi level.", "The resistivity times λ is 22.9 × 10⁻¹⁶ Ω m² along b, 47.1 at 17° from c and 57.6 at 17° from the normal to the bc plane, with a harmonic mean of 36.5."]}, "run_times": {"this_property": ["r²SCAN single point with band energies, 7 runs (14 atoms, 144 k-points): from 18 s (bands at 69 k-points) to 56 s (bands at 1,403 k-points) on 16 vCPUs, summing to 3.7 min.", "BoltzTraP2, band interpolation and Boltzmann transport, 4 runs (14 atoms): from 3 s (5 bands, 69 irreducible k-points) to 9 s (6 bands, 1,403 irreducible k-points) on 4 vCPUs (AMD EPYC), summing to 20 s.", "Together these used 60 vCPU-minutes."]}}